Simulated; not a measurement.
{"series": "Mg in place of Ir at the grain boundaries of IrAl (CsCl type)", "what_changes": "the boundary", "about": "These values are gathered from the members' own records, and the series may have further members that aren't given here. A pair of members is compared in the methods that have both. The methods disagree on it if two put it in opposite orders, each by more than any stated margin, and it's otherwise too close to tell if one is within that margin. Signs are counted likewise. A percentage is null where the mean size is within the margin. Agreement between methods doesn't show that they're right.", "quantities": [{"quantity": "segregation energy, in eV: the guest's lowest form at the boundary less its lowest in the bulk, so negative where it's bound", "methods_and_checks": ["r²SCAN relaxations, from a learned potential's search, with the other methods as single points on those structures, scaled to their own lattices. They're at 0 K, with one guest in a small periodic cell. A guest is kept to its named sort of site, in the bulk too, though it may prefer another. In our tests on 6 cases in conducting compounds, twice the area moved the lowest segregation energy by 0.03 eV on average (3% of the mean size, and at most 0.05 eV), and the change in the work of separation by 0.02 eV on average (2% of the mean size, and at most 0.03 eV). Harder searches on other potentials found a form over 0.05 eV lower, in the bulk or at the boundary, in 1 of 20 random cases, and on the faces in 1 of 20. The wider cells were of NiAl, RuAl and TiN, the searches were in those, ZrN and TaN, and neither had a silicide or an antisite. Too few measurements could be compared to pass or fail our segregation energies in conducting compounds. Against the only one, a loosely measured free energy in NiAl, r²SCAN bound the guest too strongly, by 438% of the measured size."], "members": [{"member": "Σ3 (112)[1-10] symmetric tilt boundary", "r²SCAN": -0.89, "PBEsol": -0.83, "RPBE": -0.81}, {"member": "Σ5 (310)[001] symmetric tilt boundary", "r²SCAN": -1.05, "PBEsol": -1.08, "RPBE": -1.06}, {"member": "Σ3 (111)[1-10] symmetric tilt boundary", "r²SCAN": -0.85, "PBEsol": -0.82, "RPBE": -0.81}], "agreement": {"margin": 0.05, "all methods": {"on_each_member's_sign": {"agree": 3, "disagree": 0}, "on_each_pair's_order": {"agree": 2, "disagree": 0, "too_close_to_tell": 1}}, "PBEsol against r²SCAN": {"on_each_member's_sign": {"agree": 3, "disagree": 0}, "on_each_pair's_order": {"agree": 2, "disagree": 0, "too_close_to_tell": 1}, "mean_difference": 0.02, "mean_absolute_difference_as_percent_of_the_mean_size": 4.3, "mean_absolute_difference_in_changes_between_members_as_percent_of_their_mean_size": 45.0}, "RPBE against r²SCAN": {"on_each_member's_sign": {"agree": 3, "disagree": 0}, "on_each_pair's_order": {"agree": 2, "disagree": 0, "too_close_to_tell": 1}, "mean_difference": 0.0367, "mean_absolute_difference_as_percent_of_the_mean_size": 4.7, "mean_absolute_difference_in_changes_between_members_as_percent_of_their_mean_size": 45.0}}}, {"quantity": "change in the ideal work of separation, in eV for each guest, when the boundary is parted into two free faces, with the guest in its lowest form on or just under either face", "methods_and_checks": ["r²SCAN relaxations, from a learned potential's search, with the other methods as single points on those structures, scaled to their own lattices. They're at 0 K, with one guest in a small periodic cell. A guest is kept to its named sort of site, in the bulk too, though it may prefer another. In our tests on 6 cases in conducting compounds, twice the area moved the lowest segregation energy by 0.03 eV on average (3% of the mean size, and at most 0.05 eV), and the change in the work of separation by 0.02 eV on average (2% of the mean size, and at most 0.03 eV). Harder searches on other potentials found a form over 0.05 eV lower, in the bulk or at the boundary, in 1 of 20 random cases, and on the faces in 1 of 20. The wider cells were of NiAl, RuAl and TiN, the searches were in those, ZrN and TaN, and neither had a silicide or an antisite. Too few measurements could be compared to pass or fail our changes to cohesion in conducting compounds. r²SCAN had the right sign for 0 of 2 guests that mechanical tests find to strengthen NiAl's boundaries, or for 2 of 2 with the guest left where the cut finds it. No other compound was checked."], "members": [{"member": "Σ3 (112)[1-10] symmetric tilt boundary", "r²SCAN": -2.07, "PBEsol": -2.2, "RPBE": -1.79}, {"member": "Σ5 (310)[001] symmetric tilt boundary", "r²SCAN": -1.73, "PBEsol": -1.71, "RPBE": -1.41}, {"member": "Σ3 (111)[1-10] symmetric tilt boundary", "note": "So its faces are metastable, and the value of a guest that disturbs them is unsure by up to about 0.3 eV.", "r²SCAN": -2.78, "PBEsol": -2.94, "RPBE": -2.46}], "agreement": {"margin": 0.05, "all methods": {"on_each_member's_sign": {"agree": 3, "disagree": 0}, "on_each_pair's_order": {"agree": 3, "disagree": 0}}, "PBEsol against r²SCAN": {"on_each_member's_sign": {"agree": 3, "disagree": 0}, "on_each_pair's_order": {"agree": 3, "disagree": 0}, "mean_difference": -0.09, "mean_absolute_difference_as_percent_of_the_mean_size": 4.7, "mean_absolute_difference_in_changes_between_members_as_percent_of_their_mean_size": 17.1}, "RPBE against r²SCAN": {"on_each_member's_sign": {"agree": 3, "disagree": 0}, "on_each_pair's_order": {"agree": 3, "disagree": 0}, "mean_difference": 0.307, "mean_absolute_difference_as_percent_of_the_mean_size": 14.0, "mean_absolute_difference_in_changes_between_members_as_percent_of_their_mean_size": 3.8}}}]}